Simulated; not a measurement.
{"formula": "La2Hf2O7", "space_group": "Fd-3m", "property": "the optical frequencies, with the atoms that move in each", "method": {"name": "lattice dynamics at Γ, starting from the crystal as relaxed in LAK", "program": "VASP 6.6.1", "run_in": "LAK", "as_run": ["VASP calculated the vibrations at Γ from displacements in LAK, for the relaxed crystal."], "in_general": "The harmonic frequencies at the zone centre of the primitive cell are calculated in the ground state's own method and magnetic order, for a metal or an insulator. They leave out the longitudinal shift, anharmonicity and the rest of the zone, so they can't show that a crystal is stable. Against 15 or more crystals' measurements, r²SCAN's and HSE06's highest frequency was typically 2 or 3% off, more if soft. Our DFT code gives the force constants, or VASP the forces on displaced atoms, from which our own scripts take them. The scripts impose the crystal's symmetry and the acoustic sum rule, and find the modes."}, "notes": ["VASP calculated the vibrations at Γ from displacements in LAK, for the relaxed crystal."], "values": {"lowest_optical_vibration_at_Γ_in_cm⁻¹": 48, "highest_vibration_at_Γ_without_the_longitudinal_shift_in_cm⁻¹": 757}, "structure": {"origin_choice": 2, "cell": {"a": 10.857}, "sites": [["La", "16c", 0, 0, 0], ["Hf", "16d", 0.5, 0.5, 0.5], ["O", "8a", 0.125, 0.125, 0.125], ["O", "48f", 0.4209, 0.125, 0.125]], "relaxed_in": "LAK", "starting_structure": "a calculated one from the Materials Project"}, "notes_on_the_results": {"notes": ["Optical vibrations at Γ in cm⁻¹, each with the element that has the largest share of its kinetic energy: 48 (×3, 98% La), 86 (×3, 49% La), 88 (×2, 70% La), 106 (×3, 95% Hf), 133 (×3, 85% La), 134 (×2, 48% O), 167 (×3, 62% Hf), 205 (91% Hf), 243 (×3, 98% O), 243 (×3, 100% O), 261 (87% La), 275 (×3, 98% O), 286 (×3, 56% O), 298 (×3, 100% O), 313 (×2, 100% O), 318 (×2, 51% O), 339 (×3, 92% O), 368 (89% O), 386 (×3, 100% O), 493 (100% O), 496 (×3, 96% O), 509 (×3, 100% O), 562 (×3, 99% O), 574 (×3, 100% O), 757 (×3, 100% O). In a polar crystal these are the transverse frequencies.", "Each element's frequency in cm⁻¹, if one of its atoms moved in every primitive cell, all in step, with the other atoms held, as a root mean square over sites and directions: La 142, Hf 174 and O 425. The root mean square of all the frequencies at Γ, with the three acoustic ones as zero, is 352 cm⁻¹."]}, "run_times": {"this_calculation": ["VASP, LAK forces in one displaced cell for Γ phonons, 10 runs (22 atoms, 3×3×3 k-mesh): 6.7 to 13 min each on 16 vCPUs, summing to 91 min."]}}